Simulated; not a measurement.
{"formula": "KSH", "space_group": "P2_1/m", "property": "infrared spectrum", "method": {"name": "r²SCAN, from the harmonic vibrations at Γ and the Born charges", "program": "dft", "known_error": "In our tests of r²SCAN on 200 measured infrared and Raman lines of 41 crystals, half of the frequencies were within 1.6% and nine in ten within 7%, soft ones worst, but no intensity was compared with a measurement."}, "notes": ["By symmetry, the optical modes are 6Ag + 3Bg, seen in Raman spectra alone; and 2Au + 4Bu, seen in infrared spectra alone.", "Only a few kinds of bond are examined in naming a mode's motion, so it may also stretch others.", "The lines are at their harmonic, transverse frequencies. Stability away from Γ wasn't calculated. Intensities are areas, averaged over directions and for a mole of the formula as it's written. A relative one has the largest as 100, and is null where symmetry forbids the line. Brackets give the direction of the field that is absorbed. Only the main shares of the kinetic energy are given.", "Harmonic stretches of bonds to H lie several per cent above the real ones.", "The remaining notes are on the crystal's structure and ground state.", "The gap in r²SCAN is typically 20 to 30% too narrow, by our tests."], "caution": "Some of these results are doubtful; see the notes after them.", "structure": {"cell": {"a": 4.363, "b": 4.921, "c": 6.588, "beta": 100.96}, "sites": [["K", "2e", 0.2351, 0.25, 0.2622], ["H", "2e", 0.5276, 0.25, 0.8962], ["S", "2e", 0.2578, 0.25, 0.7578]], "relaxed_in": "r²SCAN", "starting_structure": "a calculated one from the Materials Project"}, "values": {"infrared_active_lines": 6, "strongest_line_cm-1": 138, "its_intensity_km_per_mol": 84.8, "total_intensity_km_per_mol": 238, "highest_polar_longitudinal_frequency_cm-1": 2647, "lines": [{"frequency_cm-1": 55, "symmetry": "Bg", "relative_intensity": null, "raman_active": true, "kinetic_energy": "K 54%, S 45%"}, {"frequency_cm-1": 69, "symmetry": "Ag", "relative_intensity": null, "raman_active": true, "kinetic_energy": "K 65%, S 34%"}, {"frequency_cm-1": 106, "symmetry": "Ag", "relative_intensity": null, "raman_active": true, "kinetic_energy": "K 68%, S 32%"}, {"frequency_cm-1": 118, "symmetry": "Bu (⊥ b)", "relative_intensity": 74, "raman_active": false, "kinetic_energy": "S 53%, K 46%"}, {"frequency_cm-1": 131, "symmetry": "Ag", "relative_intensity": null, "raman_active": true, "kinetic_energy": "S 64%, K 34%", "motion": "shifts SH groups"}, {"frequency_cm-1": 138, "symmetry": "Au (∥ b)", "relative_intensity": 100, "raman_active": false, "kinetic_energy": "S 56%, K 43%"}, {"frequency_cm-1": 144, "symmetry": "Bu (⊥ b)", "relative_intensity": 87, "raman_active": false, "kinetic_energy": "S 55%, K 45%"}, {"frequency_cm-1": 146, "symmetry": "Ag", "relative_intensity": null, "raman_active": true, "kinetic_energy": "S 66%, K 33%", "motion": "shifts SH groups"}, {"frequency_cm-1": 151, "symmetry": "Bg", "relative_intensity": null, "raman_active": true, "kinetic_energy": "S 54%, K 46%"}, {"frequency_cm-1": 289, "symmetry": "Au (∥ b)", "relative_intensity": 10, "raman_active": false, "kinetic_energy": "H 97%", "motion": "turns SH groups"}, {"frequency_cm-1": 409, "symmetry": "Ag", "relative_intensity": null, "raman_active": true, "kinetic_energy": "H 99%", "motion": "turns SH groups"}, {"frequency_cm-1": 411, "symmetry": "Bg", "relative_intensity": null, "raman_active": true, "kinetic_energy": "H 98%", "motion": "turns SH groups"}, {"frequency_cm-1": 433, "symmetry": "Bu (⊥ b)", "relative_intensity": 8, "raman_active": false, "kinetic_energy": "H 99%", "motion": "turns SH groups"}, {"frequency_cm-1": 2647, "symmetry": "Bu (⊥ b)", "relative_intensity": 2, "raman_active": false, "kinetic_energy": "H 97%", "motion": "stretches S–H"}, {"frequency_cm-1": 2651, "symmetry": "Ag", "relative_intensity": null, "raman_active": true, "kinetic_energy": "H 97%", "motion": "stretches S–H"}]}, "ground_state": {"method": "r²SCAN", "program": "dft", "energy_above_hull_meV_per_atom": 0, "magnetic_order": "none"}, "notes_on_the_results": {"notes": ["The second strongest line, at 144 cm⁻¹, is 87% as strong as the strongest, so a small error could make them change places.", "The Born charges, as means over directions and each element's atoms, are 1.10 for K, 0.05 for H and −1.14 for S."]}, "run_times": {"this_property": ["r²SCAN DFPT Γ-point phonons, permittivity and Born charges with their ground state (6 atoms, 72 k-points, further k-points of its own for the field's response): 10 s on 16 vCPUs (AMD EPYC)."]}}